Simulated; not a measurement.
{"formula": "ZnGa2SiAs4", "space_group": "I-42m", "property": "phonon spectrum", "method": {"name": "harmonic phonons by finite displacements in r²SCAN", "program": "The DFT code for the forces and phonopy 4.13 for the interpolation, with our own scripts for the force constants and sums", "known_error": "In our tests of r²SCAN on insulators without moments, the highest optical frequency at Γ, without any longitudinal shift, was typically 1.3% from the measured one (91 crystals) and the entropy at 298 K 1.2% (62), with nine in ten within about 6 and 4%, but one soft polar mode was 30% too low."}, "notes": ["The force constants are from frozen waves at 4 distinct wavevectors, on a superlattice that is at least 11 Å across.", "The LO–TO splitting is from Born charges and ε∞ found by perturbation theory with r²SCAN.", "The optical frequencies at Γ are without the shift of the longitudinal modes.", "The sums over the modes are given whether or not the crystal survives to each temperature, and leave out anharmonicity and thermal expansion.", "An instability between the calculated wavevectors could be missed, as could a weak one to a uniform strain.", "The Debye temperature is that of a Debye spectrum with the same mean frequency, and can lie far from the usual one, which rests on the sound waves.", "The dispersion's lines are in the reciprocal axes of the conventional cell, and run from Γ up to the wave that doubles the primitive cell. A point with * is interpolated, which is least sure for the lowest branches, and can make a real mode imaginary. At ζ = 0 the longitudinal modes have their shift for that direction.", "Wavevectors q are in the reciprocal axes of the conventional cell.", "The remaining notes are on the crystal's structure and ground state.", "The gap in r²SCAN is typically 20 to 30% too narrow, by our tests."], "values": {"has_imaginary_modes": false, "highest_frequency_cm-1": 399, "optical_frequencies_at_gamma_cm-1": [82, 82, 102, 114, 124, 124, 198, 201, 203, 203, 223, 236, 241, 241, 254, 258, 258, 266, 384, 384, 385], "highest_longitudinal_frequency_at_gamma_cm-1": 392, "frequencies_at_zone_boundary_cm-1": {"q = (1/2, 1/2, 0)": [64, 64, 67, 69, 76, 83, 110, 116, 166, 168, 207, 212, 219, 226, 234, 236, 249, 252, 252, 261, 269, 386, 388, 399], "q = (0, 0, 1)": [72, 72, 73, 73, 81, 90, 95, 95, 133, 151, 217, 217, 224, 224, 234, 244, 244, 251, 256, 256, 276, 394, 396, 396], "q = (1/2, 0, 1/2)": [74, 76, 87, 88, 91, 106, 120, 122, 143, 146, 180, 192, 211, 226, 236, 244, 244, 249, 254, 268, 269, 372, 391, 394]}, "dispersion_cm-1": {"(ζ, 0, 0)": {"ζ = 0": [0, 0, 0, 82, 82, 102, 114, 124, 125, 198, 201, 203, 206, 223, 236, 241, 241, 254, 258, 266, 268, 384, 385, 392], "ζ = 1/4*": [43, 50, 67, 85, 89, 97, 109, 122, 127, 183, 188, 209, 212, 223, 231, 242, 243, 249, 258, 267, 270, 378, 387, 392], "ζ = 1/2*": [71, 79, 81, 85, 98, 110, 117, 118, 134, 162, 172, 199, 203, 230, 237, 244, 247, 247, 254, 267, 268, 372, 391, 394], "ζ = 3/4*": [76, 77, 81, 85, 86, 98, 98, 104, 141, 156, 187, 207, 211, 234, 236, 243, 251, 254, 255, 260, 267, 384, 395, 395], "ζ = 1": [72, 72, 73, 73, 81, 90, 95, 95, 133, 151, 217, 217, 224, 224, 234, 244, 244, 251, 256, 256, 276, 394, 396, 396]}, "(ζ, ζ, 0)": {"ζ = 0": [0, 0, 0, 82, 82, 102, 114, 124, 125, 198, 201, 203, 206, 223, 236, 241, 241, 254, 258, 266, 268, 384, 385, 392], "ζ = 1/8*": [29, 34, 52, 82, 89, 98, 109, 121, 127, 189, 193, 209, 215, 218, 233, 241, 243, 252, 257, 267, 269, 382, 386, 391], "ζ = 1/4*": [52, 66, 78, 84, 90, 98, 107, 109, 126, 185, 195, 204, 216, 224, 228, 244, 245, 249, 256, 266, 269, 379, 389, 391], "ζ = 3/8*": [68, 69, 72, 79, 81, 88, 99, 120, 139, 188, 198, 203, 222, 223, 232, 242, 247, 249, 254, 263, 269, 383, 388, 397], "ζ = 1/2": [64, 64, 67, 69, 76, 83, 110, 116, 166, 168, 207, 212, 219, 226, 234, 236, 249, 252, 252, 261, 269, 386, 388, 399]}, "(0, 0, ζ)": {"ζ = 0": [0, 0, 0, 82, 82, 102, 114, 124, 124, 198, 201, 203, 203, 223, 236, 241, 241, 258, 258, 266, 267, 384, 384, 392], "ζ = 1/4*": [20, 20, 36, 83, 83, 99, 111, 119, 119, 201, 203, 206, 206, 214, 240, 242, 242, 257, 257, 265, 269, 386, 386, 393], "ζ = 1/2*": [40, 40, 71, 83, 83, 92, 106, 110, 110, 194, 209, 210, 212, 212, 240, 243, 243, 256, 256, 261, 272, 390, 390, 393], "ζ = 3/4*": [59, 59, 79, 79, 84, 90, 100, 100, 113, 171, 216, 216, 218, 219, 237, 244, 244, 255, 256, 256, 275, 394, 394, 394], "ζ = 1": [72, 72, 73, 73, 81, 90, 95, 95, 133, 151, 217, 217, 224, 224, 234, 244, 244, 251, 256, 256, 276, 394, 396, 396]}}, "density_of_states": {"bin_width_cm-1": 20, "percent_of_modes": [0, 0, 2, 10, 12, 9, 2, 2, 3, 8, 6, 9, 17, 8, 0, 0, 0, 0, 2, 11]}, "mean_frequency_cm-1": 198, "mean_frequency_by_element_cm-1": {"Zn": 152, "Ga": 176, "Si": 341, "As": 186}, "debye_temperature_of_the_mean_frequency_K": 381, "widest_gap_cm-1": 96, "branch_groups": [{"branches": 21, "range_cm-1": [0, 276], "kinetic_energy_percent": {"As": 55, "Ga": 29, "Zn": 14}}, {"branches": 3, "range_cm-1": [372, 399], "kinetic_energy_percent": {"Si": 82, "As": 18}}], "zero_point_energy_meV_per_atom": 36.9, "vibrational_free_energy_meV_per_atom": {"50 K": 36, "100 K": 33, "200 K": 16, "298 K": -11, "600 K": -136, "1000 K": -361}, "vibrational_entropy_J_per_K_mol_atoms": {"50 K": 3.1, "100 K": 10.0, "200 K": 22.1, "298 K": 30.8, "600 K": 47.4, "1000 K": 60.0}, "isochoric_heat_capacity_J_per_K_mol_atoms": {"50 K": 6.3, "100 K": 13.8, "200 K": 20.6, "298 K": 22.8, "600 K": 24.4, "1000 K": 24.7}, "isochoric_specific_heat_at_298_K_J_per_g_K": 0.342, "mean_on_site_force_constant_N_per_m": {"Zn": 107, "Ga": 153, "Si": 210, "As": 183}, "rms_displacement_along_one_axis_at_298_K_Å": {"Zn": 0.101, "Ga": 0.091, "Si": 0.082, "As": 0.083}, "rms_displacement_along_one_axis_at_0_K_Å": {"Zn": 0.047, "Ga": 0.043, "Si": 0.048, "As": 0.04}, "rms_displacement_by_axis_at_298_K_Å": {"Zn": {"c": 0.103, "perpendicular to c": 0.101}, "Ga": {"c": 0.091, "perpendicular to c": 0.091}, "Si": {"c": 0.081, "perpendicular to c": 0.083}, "As": {"c": 0.084, "perpendicular to c": 0.083}}}, "structure": {"cell": {"a": 5.637, "c": 11.126}, "sites": [["Zn", "2a", 0, 0, 0], ["Ga", "4d", 0, 0.5, 0.25], ["Si", "2b", 0, 0, 0.5], ["As", "8i", 0.2435, 0.2435, 0.3781]], "relaxed_in": "r²SCAN", "starting_structure": "a calculated one from the Alexandria database"}, "ground_state": {"method": "r²SCAN", "program": "dft", "energy_above_hull_meV_per_atom": 1, "magnetic_order": "none"}, "notes_on_the_results": {"notes": ["The zone's boundary is listed only where a wave doubles the cell. The softest mode there has 52% of its kinetic energy on Ga and 48% on As, and moves the atoms mostly perpendicular to c."]}, "run_times": {"this_property": ["r²SCAN single point, 11 runs (8 atoms, 128 k-points): 13 to 29 s each on 4 vCPUs (AMD EPYC), summing to 4.6 min.", "r²SCAN single point, 24 runs (16 atoms, 64 k-points): 14 to 22 s each on 16 vCPUs (AMD EPYC), summing to 6.8 min.", "r²SCAN DFPT permittivity and Born charges with their ground state (8 atoms, 147 k-points, 8×8×8 k-mesh for the density and further k-points of its own for the field's response): 34 s on 16 vCPUs (AMD EPYC).", "phonopy, phonon spectrum and thermal properties from given force constants (8 atoms): 2 s on 4 vCPUs (AMD EPYC).", "phonopy, phonon density of states from given force constants (8 atoms): 2 s on 4 vCPUs (Intel Xeon).", "phonopy, phonon dispersion from given force constants (8 atoms): 1 s on 4 vCPUs (Intel Xeon).", "Together these used 2.3 vCPU-hours."]}}